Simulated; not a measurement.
{"formula": "HfZrTiNi2Pd2As4", "space_group": "Pm", "property": "orbital make-up of the electronic states", "method": {"name": "r²SCAN, with Löwdin's projections of the states", "program": "our DFT code", "known_error": "In our tests on 61 crystals, our DFT code and VASP agreed within 0.05 eV on a centre and 1 point on a share nine times in ten, but another choice of orbitals often changes a share by 10 to 60% of itself, and typically moves a centre by 0.1 eV, or by 0.3 for an early metal's d and 0.7 for a metal's p."}, "notes": ["Our DFT code projects the states on free atoms' orbitals, made orthogonal by Löwdin's method, and our own script averages over energy, so counts and shares are approximate.", "A shell's centre is the mean energy of the middle 80% of its filled states, over all its element's atoms, and its marks are the means around their 10% and 90% points. Its count includes its share of the bonds, so a formally empty shell has one too.", "Energies are from the Fermi level, and states are counted down to −12 eV, or −17 for Hf 5d, Zr 4d, Ti 3d, As 4s and As 4p. A shell may have gaps between its marks, so its centre is a mean and needn't be a level. Weight in a distant band can pull a mark far out, and the centre too.", "Densities of states are of both spins, and are converged to about 5%, except beside narrow peaks and in dips. Those at the Fermi level are averaged over about 0.1 eV, so beside a steep edge they take in its tail.", "The rest of the states lies in shells that aren't named, such as most elements' outer s, or in no orbital, as between the atoms. Most metals' empty p shells aren't projected on, so their neighbours' counts and shares take in part of that weight.", "These states are calculated without spin–orbit coupling, which would split Hf 5d."], "structure": {"cell": {"a": 6.413, "b": 3.801, "c": 7.486, "beta": 91.33}, "sites": [["Hf", "1a", 0, 0, 0], ["Zr", "1b", 0.0735, 0.5, 0.3805], ["Ti", "1a", 0.5042, 0, 0.8843], ["Ni", "1b", 0.1666, 0.5, 0.7526], ["Ni", "1b", 0.6865, 0.5, 0.1293], ["Pd", "1a", 0.3888, 0, 0.2675], ["Pd", "1a", 0.8994, 0, 0.6287], ["As", "1a", 0.3064, 0, 0.5939], ["As", "1a", 0.777, 0, 0.3044], ["As", "1b", 0.2997, 0.5, 0.0526], ["As", "1b", 0.7663, 0.5, 0.8176]], "relaxed_in": "r²SCAN", "starting_structure": "a calculated one from the Open Quantum Materials Database"}, "values": {"filled_shells": {"Hf 5d": {"electrons_per_atom": 3.2, "centre_eV": -3.29, "lower_mark_eV": null, "upper_mark_eV": -0.7}, "Zr 4d": {"electrons_per_atom": 3.0, "centre_eV": -3.05, "lower_mark_eV": -7.5, "upper_mark_eV": -0.8}, "Ti 3d": {"electrons_per_atom": 3.0, "centre_eV": -2.33, "lower_mark_eV": -6.4, "upper_mark_eV": -0.6}, "Ni 3d": {"electrons_per_atom": 8.9, "centre_eV": -2.15, "lower_mark_eV": -3.9, "upper_mark_eV": -0.9}, "Pd 4d": {"electrons_per_atom": 9.2, "centre_eV": -3.79, "lower_mark_eV": -5.6, "upper_mark_eV": -1.8}, "As 4s": {"electrons_per_atom": 1.6, "centre_eV": -12.18, "lower_mark_eV": -13.1, "upper_mark_eV": -7.9}, "As 4p": {"electrons_per_atom": 3.8, "centre_eV": -4.3, "lower_mark_eV": -6.5, "upper_mark_eV": -1.3}}, "states_at_the_fermi_level_per_eV_per_atom": 0.1, "mean_states_per_eV_per_atom_in_ranges_from_the_fermi_level": {"−1.5 to 0 eV": 0.62, "−0.3 to 0 eV": 0.13, "0 to 0.3 eV": 0.38, "0 to 1.5 eV": 0.58}, "shares_at_the_fermi_level_percent": {"Ni 3d": 22, "Ti 3d": 21, "As 4p": 20, "Zr 4d": 13, "Pd 4d": 10, "Hf 5d": 9, "As 4s": 1, "the rest": 4}, "states_at_the_fermi_level_per_eV_per_atom_of_its_element": {"Hf 5d": 0.1, "Zr 4d": 0.15, "Ti 3d": 0.23, "Ni 3d": 0.12, "Pd 4d": 0.054, "As 4s": 0.003, "As 4p": 0.056}}, "ground_state": {"method": "r²SCAN", "program": "our DFT code", "energy_above_hull_meV_per_atom": 21, "magnetic_order": "none"}, "notes_on_the_results": {"notes": ["Part of Hf 5d lies far down, among the s bands, which pull its lower mark down to −8.7 eV, so that isn't given as a value.", "Within 1.5 eV of the Fermi level the density of states, per eV and atom and averaged over about 0.1 eV, is highest (0.93) at −0.75 eV. Within 1.5 eV of the Fermi level it is lowest (0.092) at −0.05 eV."]}, "run_times": {"this_property": ["Our DFT code, r²SCAN single point with density of states (11 atoms, 270 k-points, 1,530-point k-mesh for the density of states): 3.4 min on 16 vCPUs (Intel Xeon)."]}}